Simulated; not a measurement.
{"formula": "MnRhSb", "space_group": "F-43m", "property": "surface energy and work function", "of": {"face": "(1 0 0)", "terminations": ["Rh, with MnSb at 1.53 Å beneath it as cut", "MnSb, with Rh at 1.52 Å beneath it as cut"]}, "method": {"name": "r²SCAN on a slab", "program": "dft", "known_error": "In our r²SCAN tests on four faces of Fe and Ni, work functions were 0.25 to 1.0 eV too low, and Fe's mean surface energy matched measurement; other magnets' are untested."}, "notes": ["The slab was started in the crystal's magnetic order, and no other was tried at the face.", "The surface stress is rough: in our test on one face of a metal, it went from 0.8 to 1.9 N/m with the mesh and the thickness.", "The moments are sizes, for each element's outermost atoms, however deep those lie. Each is within a sphere whose radius is about 0.4 of its atom's shortest bond, so a change in that bond at the face changes the value by that alone.", "The cut breaks 10.7 Mn–Rh (2.64 Å), 10.7 Mn–Sb (3.05 Å) and 10.7 Rh–Sb (2.64 Å) bonds per nm², for the two new faces together.", "The slab's two sides differ, so its energy and stress are their means, and any pair of numbers is in the order of the terminations.", "The slab is bare and stoichiometric. A learned potential (PET-OMat) chose its cut and starting positions, from which r²SCAN relaxed it, with its middle held. A reconstruction may have been missed, and no other thickness was tried.", "The values leave out spin–orbit coupling.", "The remaining notes are on the crystal's structure and ground state.", "A real form can lie above another if it is made at high pressure or temperature. DFT can also misrank two forms, as r²SCAN puts rutile above anatase, and hcp Co above bcc.", "r²SCAN can give a metal moments that are too large, or that the real one lacks, and can choose the wrong order.", "r²SCAN's large moments on Mn made several metals' volumes over 5% too large in our tests."], "caution": "The crystal's structure or ground state is in some doubt; see the notes after the results.", "values": {"mean_surface_energy_J_per_m2": 1.41, "work_function_eV": [4.13, 4.2], "mean_tensile_surface_stress_averaged_over_directions_N_per_m": 1.3, "outer_atoms_move_out_from_slab_middle_A": [{"Rh": -0.16}, {"Sb": 0.03, "Mn": -0.05}], "moment_within_spheres_of_topmost_atoms_μB": [{"Mn": 3.96}, {"Mn": 4.19}], "their_moment_within_spheres_in_the_crystal_μB": [{"Mn": 3.94}, {"Mn": 3.94}]}, "structure": {"cell": {"a": 6.101}, "sites": [["Mn", "4a", 0, 0, 0], ["Rh", "4c", 0.25, 0.25, 0.25], ["Sb", "4b", 0.5, 0.5, 0.5]], "relaxed_in": "r²SCAN", "starting_structure": "a measured one from the Crystallography Open Database", "slab": {"atoms": 12, "thickness_A": 12.2, "surface_cell": {"a": 4.31, "b": 4.31, "gamma": 90.0}}}, "ground_state": {"method": "r²SCAN", "program": "dft", "energy_above_hull_meV_per_atom": 27, "magnetic_order": "ferromagnetic", "kind_of_order_is_decided_in_this_method": false}, "notes_on_the_results": {"notes": ["Another cut of this face gives 1.4 J/m², as the mean of its two sides.", "Another cut of this face gives 1.39 J/m².", "The remaining notes are on the crystal's structure and ground state.", "The crystal lies 27 meV per atom above another structure of this formula, one built by analogy with a form of MnCoSb, in space group Fm-3m.", "The magnetic order is undecided, since the lowest states are too close to rank with confidence."]}, "run_times": {"this_property": ["The learned potential PET-OMat, first guess at the structure, which DFT may not use (3 atoms): 7 s on 4 vCPUs (AMD EPYC).", "The learned potential PET-OMat, screening and relaxations of candidate slabs, 3 runs (at most 96 atoms): from 26 s (1 face) to 68 s (7 faces) on 16 vCPUs (AMD EPYC), summing to 2.0 min.", "r²SCAN relaxation in a fixed cell, 5 runs (spin-polarised, cell with vacuum): from 21 s (12 atoms, 81 k-points, 4 steps) to 71 s (24 atoms, 45 k-points, 5 steps) on 16 vCPUs (AMD EPYC), summing to 3.8 min.", "r²SCAN single point, 7 runs (spin-polarised): from 24 s (12 atoms, 169 k-points, cell with vacuum) to 1.7 min (6 atoms, 2,002 k-points) on 16 vCPUs (AMD EPYC), summing to 6.6 min.", "r²SCAN single point, 3 runs (3 atoms, spin-polarised): from 79 s (3,211 k-points) to 2.5 min (3,627 k-points) on 4 vCPUs (AMD EPYC), summing to 5.3 min.", "Together these used 3.7 vCPU-hours.", "These runs were for 5 cuts of its faces together."]}}